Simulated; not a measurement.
{"formula": "Sr2Ni2In", "space_group": "Immm", "property": "Bader charges", "method": {"name": "r²SCAN, with Bader's analysis of the density", "program": "our DFT code", "known_error": "In our tests on over 100 crystals, our DFT code's and VASP's mean charges of an element differed by 0.01 e in the median, and by about 0.3 e at most, in perchlorates, where our DFT code's match a calculation with all the electrons."}, "notes": ["A Bader charge is not an oxidation state: in a salt it's usually smaller, and in an alloy it also counts how the atoms share the space.", "Our own script averages the atoms' charges, and gives any maximum of the density on a bond between two like atoms of a non-metal or metalloid to those atoms.", "Electrons between the atoms, as in an electride, count as an atom's unless the density has a maximum there."], "caution": "The crystal's structure or ground state is in some doubt; see the notes after the results.", "values": {"mean_charges_e": {"Sr": 1.23, "Ni": -0.89, "In": -0.67}, "mean_basin_volumes_Å3": {"Sr": 20.5, "Ni": 23.2, "In": 31.2}}, "structure": {"cell": {"a": 4.287, "b": 5.713, "c": 9.687}, "sites": [["Sr", "4i", 0, 0, 0.3017], ["Ni", "4g", 0, 0.288, 0], ["In", "2b", 0, 0.5, 0.5]], "relaxed_in": "r²SCAN", "starting_structure": "a calculated one from the Alexandria database"}, "ground_state": {"method": "r²SCAN", "program": "our DFT code", "energy_above_hull_meV_per_atom": 114, "magnetic_order": "ferromagnetic", "kind_of_order_is_decided_in_this_method": false}, "notes_on_the_results": {"notes": ["The remaining notes are on the crystal's structure and ground state.", "Another structure of this formula, one built by analogy with a form of Sr₂Pd₂In, in space group C2/c, lies 21 meV per atom below the crystal.", "The magnetic order is undecided, since the lowest states are too close to rank with confidence. DFT often gives a metal weak moments that the real one lacks, so this one's may not be real."]}, "run_times": {"this_property": ["Our DFT code, r²SCAN single point with Bader charges (5 atoms, 800 k-points, spin-polarised): 3.4 min on 4 vCPUs (Intel Xeon)."]}}